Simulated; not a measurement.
{"formula": "VMo2Pd8", "space_group": "C2/m", "property": "magnetic ground state among collinear orders", "method": {"name": "r²SCAN", "program": "dft", "known_error": "On metals of V to Ni other than oxides and halides in our tests, it told rightly whether a magnet has a net moment or is an antiferromagnet in 82 of 96, made strong magnets' net moments 14% too large on average, and gave moments to 13 of 22 that have no magnetic order. Its competing phases and elements may have used any of our builds. Put on one zero, their energies agreed within 0.13 meV per atom in nine of ten, but about one magnetic run in fifty ended in another state."}, "notes": ["The moments are spins alone, and a site's is that within a sphere whose radius is about 0.4 of its atom's shortest bond.", "A label such as Pd1 counts that element's sites, in the structure's order.", "Plain r²SCAN's moments in the antiferromagnetic metals that we tested were about right where the measured ones are large, but 1 to 2 μB too high where those are about 2 μB or less. Plain r²SCAN also gives moments, small or large, to many metals that have no magnetic order."], "caution": "Some of these results are doubtful; see the notes after them.", "values": {"magnetic_order": "antiferromagnetic", "kind_of_order_is_decided_in_this_method": true, "net_moment_μB_per_formula_unit": 0.0, "site_moments_μB": {"V": [1.76, -1.76], "Mo": [0.07, -0.07], "Pd1": [0.04, -0.04]}, "list_of_orders": [{"order": "the ground state's order (spins opposed in all of the V–V pairs at 3.86 Å, all at 6.17 Å and half at 7.35 Å)", "energy_meV_per_magnetic_atom": -30}, {"order": "spins opposed in all of the V–V pairs at 3.86 Å, none at 6.17 Å and half at 7.35 Å", "energy_meV_per_magnetic_atom": -19.6}, {"order": "spins opposed in none of the V–V pairs at 3.86 Å, none at 6.17 Å and all at 7.35 Å", "energy_meV_per_magnetic_atom": -4.3}, {"order": "spins opposed in none of the V–V pairs at 3.86 Å, all at 6.17 Å and none at 7.35 Å", "energy_meV_per_magnetic_atom": -3.3}, {"order": "parallel spins", "energy_meV_per_magnetic_atom": 0}]}, "structure": {"cell": {"a": 14.172, "b": 3.863, "c": 6.164, "beta": 104.74}, "sites": [["V", "2a", 0, 0, 0], ["Mo", "4i", 0.2714, 0, 0.376], ["Pd", "4i", 0.0913, 0, 0.4475], ["Pd", "4i", 0.1819, 0, 0.9134], ["Pd", "4i", 0.3639, 0, 0.8171], ["Pd", "4i", 0.4529, 0, 0.2685]], "relaxed_in": "r²SCAN", "starting_structure": "a calculated one from the Alexandria database"}, "ground_state": {"method": "r²SCAN", "program": "dft", "energy_above_hull_meV_per_atom": 34}, "notes_on_the_results": {"notes": ["By their coarse meshes of k-points, the list's energies can be several meV off.", "Spins are opposed in all of the V–V pairs at 3.86 Å. The spins form alternating (1 1 −1) layers, 3.3 Å apart.", "This is the lowest state found from seven collinear starts. The list's distances and energies, per V, are from rougher runs with fewer k-points, on the structure relaxed from parallel spins. With the two compared states relaxed and with the full k-points, this state lies 31 meV per V below parallel spins. The list leaves out further states, from +14.4 up."]}}